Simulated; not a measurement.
{"formula": "BiCu2O3", "space_group": "P2_1/c", "property": "band gap", "method": {"name": "HSE06, without phonons or spin–orbit coupling", "program": "The DFT code, with its own PAW data", "known_error": "In our tests on nine magnetic oxides of copper, HSE06's gap was always wider than the measured one, by 1.4 eV on average."}, "notes": ["Spin–orbit coupling, which is left out, may narrow or close this gap.", "In our tests on 266 insulators with bismuth, it took 0.45 eV off the gap in the median, and up to 1.7.", "HSE06 with spin–orbit coupling isn't set up here for magnets.", "The remaining notes are on the crystal's structure and ground state.", "r²SCAN binds monovalent Cu in oxides too weakly against divalent Cu and the metal, by about 0.1 eV for each Cu atom in our test against measurement. So it makes Cu₂O unstable against CuO and Cu, though the real one is stable.", "Without a U, r²SCAN can turn an insulating oxide or halide with moments into a metal.", "r²SCAN can give a metal moments that are too large, or that the real one lacks, and can choose the wrong order."], "caution": "The crystal's structure or ground state is in some doubt; see the notes after the results.", "values": {"band_gap_eV": 0.13, "gap_type": null, "least_direct_gap_eV": null, "band_gap_with_spin_orbit_eV": null, "sizes_of_the_largest_moments_within_atomic_spheres_μB": {"Cu": 0.71, "O": 0.13}}, "structure": {"cell": {"a": 6.02, "b": 5.774, "c": 10.969, "beta": 120.91}, "sites": [["Bi", "4e", 0.1437, 0.0239, 0.3932], ["Cu", "2a", 0, 0, 0], ["Cu", "2b", 0.5, 0, 0], ["Cu", "4e", 0.4833, 0.7185, 0.7567], ["O", "4e", 0.127, 0.6632, 0.6789], ["O", "4e", 0.1777, 0.2064, 0.5868], ["O", "4e", 0.499, 0.722, 0.0771]], "relaxed_in": "r²SCAN", "starting_structure": "a guess, made by putting other elements into another crystal's structure, and relaxing or resizing it with learned potentials"}, "ground_state": {"method": "r²SCAN", "program": "dft", "energy_above_hull_meV_per_atom": 104, "band_gap_eV": 0.0, "band_gap_with_spin_orbit_eV": 0.0, "magnetic_order": "ferromagnetic"}, "notes_on_the_results": {"notes": ["By itself the majority spin has a gap of 2.93 eV, and the minority spin one of 0.13.", "The band edges were sought over the whole zone, but the least direct gap wasn't.", "HSE06's state is the lowest that the DFT code found in a search among other orbitals, spin states and valences, in the ground state's cell and magnetic order.", "It lies 1.7 meV per atom below the state that HSE06 reaches without a search, which over the whole zone has no gap, or one under 0.05 eV.", "So the result hangs on a very small difference in energy.", "Atoms of Cu whose moments are alike in size in r²SCAN, at about 0.33 μB, have from 0.12 to 0.64 μB in it.", "Its electrons have less symmetry than the structure, which wasn't relaxed in that state.", "A distortion would probably widen the gap.", "The search can miss a lower state, and doesn't try orders of the charges or orbitals that need a larger cell.", "The gap is from a k-mesh of 48 points, and is 2% narrower on one of 132.", "The remaining notes are on the crystal's structure and ground state.", "Learned potentials relaxed some other structures of this formula and put them higher, and DFT didn't calculate them, so one may still be lower.", "The ground state's Fermi level lies about 0.5 eV below a gap of about 0.4 eV, with 2 holes between them for every 24 atoms."]}, "run_times": {"this_property": ["HSE06 single point (24 atoms, 48 k-points, spin-polarised): 4.8 min on 16 vCPUs (Intel Xeon).", "HSE06 search for a lower state of the electrons (24 atoms, 48 k-points, spin-polarised): 55 min on 16 vCPUs (Intel Xeon).", "HSE06 single point with a search for the band edges (24 atoms, 48 k-points, spin-polarised): 4.2 min on 16 vCPUs (Intel Xeon).", "HSE06 single point with a search for the band edges, on a denser k-mesh (24 atoms, 132 k-points, spin-polarised): 14 min on 16 vCPUs (Intel Xeon).", "HSE06 single point, repeated for the band edges of the state without a search (24 atoms, 48 k-points, spin-polarised): 5.5 min on 16 vCPUs (Intel Xeon).", "HSE06 single point for the band edges of the state without a search (24 atoms, 48 k-points, spin-polarised): 80 s on 16 vCPUs (Intel Xeon).", "Together these used 23 vCPU-hours."]}}